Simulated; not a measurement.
{"formula": "Na2SrNpF8", "space_group": "I-4m2", "property": "Mössbauer parameters", "of": {"nucleus": "237Np"}, "method": {"name": "r²SCAN", "program": "dft", "known_error": "In our tests its isomer shifts missed 6 measured ones by 6 mm/s on average, of a range of 92."}, "notes": ["The parameters are for atoms at rest. They are calculated with harder PAW data than usual. Velocities are for the γ ray of 59.54 keV. They are calculated without the U, on the structure and in the magnetic order that r²SCAN+U gave. The coupling is eQVzz, for the ground level's tabulated quadrupole moment Q of +3886 mb (Stone, IAEA, INDC(NDS)-0833, 2021).", "The isomer shift is against NpAl₂, from the density at the nucleus by a straight line that is fitted to the measured shifts of 6 sites. So few sites, of which only one is in a metal, make the known error itself unsure. The one of Np(VI) was missed by 16 mm/s when it was left out of the fit. We haven't compared this nucleus's calculated couplings with measured ones.", "Spin–orbit coupling is left out, which can move the gradients at and beside Np. In our tests it moved some heavy elements' by next to nothing, and Bi's in Bi₂Se₃ by over half.", "The gradients are those of the magnetic state, whose order, uneven filling of the orbitals or slight distortion can give a site a gradient or an asymmetry that the structure's symmetry forbids.", "The remaining notes are on the crystal's structure and ground state.", "The ground state's moments on neptunium are the spins alone, without the orbital moments that spin–orbit coupling brings. The real moments on neptunium, and their order, may be quite different, or they may vanish.", "With spin–orbit coupling a gap in r²SCAN+U is usually too narrow, so it needn't be nearer the real one than the gap without.", "r²SCAN+U can choose the wrong magnetic order, or give one to a crystal that really has none."], "caution": "The crystal's structure or ground state is in some doubt; see the notes after the results.", "values": {"sites": {"Np": {"isomer_shift_mm_per_s": -5, "quadrupole_coupling_mm_per_s": null}}}, "structure": {"cell": {"a": 5.547, "c": 11.181}, "sites": [["Na", "2a", 0, 0, 0], ["Na", "2c", 0, 0.5, 0.25], ["Sr", "2b", 0, 0, 0.5], ["Np", "2d", 0, 0.5, 0.75], ["F", "16j", 0.2355, 0.2618, 0.868]], "relaxed_in": "r²SCAN+U (U = 1 eV on Np)", "starting_structure": "a calculated one from the Alexandria database"}, "ground_state": {"method": "r²SCAN+U", "program": "dft", "energy_above_hull_meV_per_atom": 0, "magnetic_order": "ferromagnetic", "kind_of_order_is_decided_in_this_method": false}, "notes_on_the_results": {"notes": ["At Np the calculation gives a quadrupole coupling eQVzz of −0.36 mm/s, from Vzz = −0.183 along c and η = 0, with Vzz in 10²¹ V/m².", "No quadrupole coupling is given as a value, since the f shell may be partly filled, and this calculation can't be relied on for which of its orbitals are filled.", "No hyperfine field is given, since at Np it usually comes mostly from the 5f electrons' orbital moment, which needs spin–orbit coupling.", "The remaining notes are on the crystal's structure and ground state.", "The magnetic order is undecided, since the lowest states are too close to rank with confidence.", "The electrons with a U may settle in several states, and this is the lowest that a search found in this cell."]}, "run_times": {"this_property": ["r²SCAN single point, 2 runs (12 atoms, spin-polarised): 31 s (75 k-points) and 55 s (245 k-points) on 4 vCPUs (Intel Xeon).", "r²SCAN single point with electric field gradients (12 atoms, 245 k-points, spin-polarised, 800 eV cutoff): 1.9 min on 4 vCPUs (Intel Xeon).", "Together these used 13 vCPU-minutes."]}}